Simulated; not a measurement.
{"series": "The hops that limit the travel of guests with a vacancy of Ga in zinc-blende GaP, at the charge -2", "what_changes": "the guest", "about": "These values are gathered from the members' own records, and the series may have further members that aren't given here. A pair of members is compared in the methods that have both. The methods disagree on it if two put it in opposite orders, each by more than any stated margin, and it's otherwise too close to tell if one is within that margin. Signs are counted likewise. A percentage is null where the mean size is within the margin. Agreement between methods doesn't show that they're right.", "quantities": [{"quantity": "the migration volume, in Å³", "methods_and_checks": ["Plane-wave PAW DFT, from supercells' stresses, with each method on its own lattice. This kind missed its check against measurements. The main methods missed five measured migration volumes, all small, by 93% of their mean size on average. Only one was in a host with a gap, germanium, where r²SCAN has the right sign but over twice the size. No saddle's anisotropy was checked. A migration volume can depend on the supercell's size, mostly in oxides and Ge. In r²SCAN a larger supercell changed 13 of 77 migration volumes by over 10% and 0.5 Å³, with a median of 19% among those. Ten of them were among the 32 in oxides, and two among the five in Ge."], "members": [{"member": "Ge on a site of Ga paired with a vacancy of Ga", "note": "The atom that moves most is Ge.", "r²SCAN": 0.4, "HSE06": -0.3, "PBEsol": 0.7}, {"member": "Hf on a site of Ga paired with a vacancy of Ga", "note": "The atom that moves most is Ga.", "r²SCAN": 6.3, "HSE06": 6.0, "PBEsol": 5.3}, {"member": "Si on a site of Ga paired with a vacancy of Ga", "note": "The atom that moves most is Si.", "r²SCAN": -2.0, "HSE06": -2.1, "PBEsol": -2.0}, {"member": "Sn on a site of Ga paired with a vacancy of Ga", "note": "The atom that moves most is Ga.", "r²SCAN": 1.0, "HSE06": 0.8, "PBEsol": 1.1}, {"member": "Ti on a site of Ga paired with a vacancy of Ga", "note": "The atom that moves most is Ga.", "r²SCAN": 0.5, "HSE06": 0.2, "PBEsol": 1.4}], "agreement": {"margin": 0.7, "all methods": {"on_each_member's_sign": {"agree": 3, "disagree": 0, "too_close_to_tell": 2}, "on_each_pair's_order": {"agree": 7, "disagree": 0, "too_close_to_tell": 3}}, "HSE06 against r²SCAN": {"on_each_member's_sign": {"agree": 3, "disagree": 0, "too_close_to_tell": 2}, "on_each_pair's_order": {"agree": 7, "disagree": 0, "too_close_to_tell": 3}, "mean_difference": -0.32, "mean_absolute_difference_as_percent_of_the_mean_size": 15.7, "mean_absolute_difference_in_changes_between_members_as_percent_of_their_mean_size": 7.6}, "PBEsol against r²SCAN": {"on_each_member's_sign": {"agree": 3, "disagree": 0, "too_close_to_tell": 2}, "on_each_pair's_order": {"agree": 7, "disagree": 0, "too_close_to_tell": 3}, "mean_difference": 0.06, "mean_absolute_difference_as_percent_of_the_mean_size": 22.5, "mean_absolute_difference_in_changes_between_members_as_percent_of_their_mean_size": 23.8}}}]}